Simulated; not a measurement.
{"formula": "Cu12Zn3Ge", "space_group": "P4/mmm", "property": "electric field gradients and quadrupole couplings", "method": {"name": "r²SCAN", "program": "dft", "known_error": "In our tests on 74 crystals, 83 quadrupole couplings of various elements lay typically 10% from the measured ones, and within 25% four times in five, though small ones can be far off."}, "notes": ["The gradients are for atoms at rest. Vzz is the tensor's principal value of largest size. A coupling is the size of eQVzz/h, for the isotope's tabulated quadrupole moment Q (Stone, IAEA, INDC(NDS)-0833, 2021). A site's number counts its element's sites in the structure's order."], "caution": "Some of these results are doubtful; see the notes after them.", "values": {"sites": {"Cu1": {"Vzz_1e21_V_per_m2": -1.66, "asymmetry": 0.0, "Vzz_axis": "along c", "isotope": "63Cu", "quadrupole_coupling_size_MHz": 8.84, "highest_NQR_line_MHz": 4.42}, "Cu2": {"Vzz_1e21_V_per_m2": -2.66, "asymmetry": 0.0, "Vzz_axis": "along c", "isotope": "63Cu", "quadrupole_coupling_size_MHz": 14.2, "highest_NQR_line_MHz": 7.09}, "Cu3": {"Vzz_1e21_V_per_m2": -1.76, "asymmetry": 0.0, "Vzz_axis": "along c", "isotope": "63Cu", "quadrupole_coupling_size_MHz": 9.35, "highest_NQR_line_MHz": 4.67}, "Cu4": {"Vzz_1e21_V_per_m2": -2.01, "asymmetry": 0.01, "Vzz_axis": "at right angles to c", "isotope": "63Cu", "quadrupole_coupling_size_MHz": 10.7, "highest_NQR_line_MHz": 5.34}, "Cu5": {"Vzz_1e21_V_per_m2": -2.71, "asymmetry": 0.03, "Vzz_axis": "at right angles to c", "isotope": "63Cu", "quadrupole_coupling_size_MHz": 14.4, "highest_NQR_line_MHz": 7.2}, "Zn1": {"Vzz_1e21_V_per_m2": 0.32, "asymmetry": 0.0, "isotope": "67Zn", "quadrupole_coupling_size_MHz": 0.936, "highest_NQR_line_MHz": 0.281}, "Zn2": {"Vzz_1e21_V_per_m2": 0.63, "asymmetry": 0.0, "isotope": "67Zn", "quadrupole_coupling_size_MHz": 1.87, "highest_NQR_line_MHz": 0.56}, "Ge": {"Vzz_1e21_V_per_m2": 0.9, "asymmetry": 0.0, "isotope": "73Ge", "quadrupole_coupling_size_MHz": 4.27, "highest_NQR_line_MHz": 0.712}}}, "structure": {"cell": {"a": 3.654, "c": 14.399}, "sites": [["Cu", "1a", 0, 0, 0], ["Cu", "1b", 0, 0, 0.5], ["Cu", "2g", 0, 0, 0.2487], ["Cu", "4i", 0, 0.5, 0.1241], ["Cu", "4i", 0, 0.5, 0.3736], ["Zn", "1c", 0.5, 0.5, 0], ["Zn", "2h", 0.5, 0.5, 0.2481], ["Ge", "1d", 0.5, 0.5, 0.5]], "relaxed_in": "r²SCAN", "starting_structure": "a calculated one from the Alexandria database"}, "ground_state": {"method": "r²SCAN", "program": "dft", "energy_above_hull_meV_per_atom": 8, "magnetic_order": "none"}, "notes_on_the_results": {"notes": ["At Cu3, a coarser mesh of k-points changes the gradient by 6%.", "At Cu4, a coarser mesh of k-points changes the gradient by 5%.", "By Löwdin's projections, Cu2's d orbitals hold 9.75 electrons, and dxy + dx²−y² − (dxz + dyz)/2 − dz² is −0.05, with z along the axis of Vzz; Cu4's d orbitals hold 9.81 electrons, and dxy + dx²−y² − (dxz + dyz)/2 − dz² is 0.00, with z along the axis of Vzz; Cu5's d orbitals hold 9.78 electrons, and dxy + dx²−y² − (dxz + dyz)/2 − dz² is −0.03, with z along the axis of Vzz. These counts move charge from anions to cations, so they compare only between sites with like neighbours, and to about 0.03 electron. A positive imbalance makes Vzz more positive, but uneven p orbitals, which aren't counted, often outweigh it.", "At Zn1, Zn2 and Ge, a coarser mesh of k-points may change the gradient by up to a quarter, or by 0.04 × 10²¹ V/m² where it is small."]}, "run_times": {"this_property": ["r²SCAN single point with electric field gradients (16 atoms, 972 k-points): 34 s on 16 vCPUs (Intel Xeon).", "r²SCAN single point with electric field gradients (16 atoms, 484 k-points): 52 s on 4 vCPUs (Intel Xeon).", "r²SCAN single point (16 atoms, 1,176 k-points): 62 s on 16 vCPUs (Intel Xeon).", "Together these used 29 vCPU-minutes."]}}